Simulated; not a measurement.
{"series": "The dislocations of Nb, each in its lowest form found", "what_changes": "the dislocation", "about": "These values are gathered from the members' own records, and the series may have further members that aren't given here. A pair of members is compared in the methods that have both. The methods disagree on it if two put it in opposite orders, each by more than any stated margin, and it's otherwise too close to tell if one is within that margin. Signs are counted likewise. A percentage is null where the mean size is within the margin. Agreement between methods doesn't show that they're right.", "quantities": [{"quantity": "the excess energy in that array, in eV for each Å of line", "methods_and_checks": ["Plane-wave PAW DFT, on periodic arrays of dislocations 1 to 4 nm apart. PBEsol relaxed the structures, or RPBE those of Fe, Co and Ni, and the other methods are single points. Three cores were compared with electron micrographs, within a check that failed on semiconductors. r²SCAN makes Al's Lomer core compact, as seen. In PBEsol, Ti's prismatic edge is 7% too narrow, and the partials of Al's 60° dislocation are 24% too far apart (18–36% by other fits, with 30% allowed). Energies, bond lengths and all other cores, including every bcc one, are unchecked."], "members": [{"member": "1/2⟨111⟩ screw dislocation", "PBEsol": 0.411, "r²SCAN": 0.361, "RPBE": 0.387}, {"member": "1/2⟨111⟩ 71° mixed dislocation", "PBEsol": 0.65, "r²SCAN": 0.588, "RPBE": 0.61}, {"member": "1/2⟨111⟩ edge dislocation", "PBEsol": 0.647, "r²SCAN": 0.584, "RPBE": 0.61}, {"member": "⟨100⟩ edge dislocation", "PBEsol": 1.241, "r²SCAN": 1.164, "RPBE": 1.141}], "agreement": {"margin": 0.005, "all methods": {"on_each_member's_sign": {"agree": 4, "disagree": 0}, "on_each_pair's_order": {"agree": 5, "disagree": 0, "too_close_to_tell": 1}}, "r²SCAN against PBEsol": {"on_each_member's_sign": {"agree": 4, "disagree": 0}, "on_each_pair's_order": {"agree": 5, "disagree": 0, "too_close_to_tell": 1}, "mean_difference": -0.063, "mean_absolute_difference_as_percent_of_the_mean_size": 8.5, "mean_absolute_difference_in_changes_between_members_as_percent_of_their_mean_size": 3.3}, "RPBE against PBEsol": {"on_each_member's_sign": {"agree": 4, "disagree": 0}, "on_each_pair's_order": {"agree": 5, "disagree": 0, "too_close_to_tell": 1}, "mean_difference": -0.0503, "mean_absolute_difference_as_percent_of_the_mean_size": 6.8, "mean_absolute_difference_in_changes_between_members_as_percent_of_their_mean_size": 9.3}}}]}